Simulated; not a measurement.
{"formula": "Rb2GeBr2Cl4", "space_group": "I4/mmm", "property": "orbital make-up of the electronic states", "method": {"name": "r²SCAN+rVV10, with Löwdin's projections of the states", "program": "our DFT code", "known_error": "In our tests on 61 crystals, our DFT code and VASP agreed within 0.05 eV on a centre and 1 point on a share nine times in ten, but another choice of orbitals often changes a share by 10 to 60% of itself, and typically moves a centre by 0.1 eV, or by 0.3 for an early metal's d and 0.7 for a metal's p."}, "notes": ["Our DFT code projects the states on free atoms' orbitals, made orthogonal by Löwdin's method, and our own script averages over energy, so counts and shares are approximate.", "A shell's centre is the mean energy of the middle 80% of its filled states, over all its element's atoms, and its marks are the means around their 10% and 90% points. Its count includes its share of the bonds, so a formally empty shell has one too.", "Energies are from the valence-band top, and states are counted down to −17 eV. A shell may have gaps between its marks, so its centre is a mean and needn't be a level. Weight in a distant band can pull a mark far out, and the centre too.", "The shares of the highest filled and the lowest empty state are means over any states that are degenerate with them. Those within 0.3 eV can differ, since a flatter band nearby can outweigh that state.", "The rest of the states lies in shells that aren't named, such as most elements' outer s, or in no orbital, as between the atoms. Most metals' empty p shells aren't projected on, so their neighbours' counts and shares take in part of that weight.", "These states are calculated without spin–orbit coupling, which would split Br 4p and Rb 4p.", "The remaining notes are on the crystal's structure and ground state.", "The gap of a halide in r²SCAN+rVV10 is typically 25 to 35% too narrow, by our tests."], "structure": {"cell": {"a": 7.117, "c": 9.954}, "sites": [["Rb", "4d", 0, 0.5, 0.25], ["Ge", "2a", 0, 0, 0], ["Br", "4e", 0, 0, 0.2485], ["Cl", "8h", 0.23, 0.23, 0]], "relaxed_in": "r²SCAN+rVV10", "starting_structure": "a calculated one from the Alexandria database"}, "values": {"filled_shells": {"Rb 4p": {"electrons_per_atom": 6.0, "centre_eV": -8.94, "lower_mark_eV": -9.0, "upper_mark_eV": -8.9}, "Ge 4s": {"electrons_per_atom": 1.2, "centre_eV": -9.19, "lower_mark_eV": -15.4, "upper_mark_eV": -7.4}, "Ge 4p": {"electrons_per_atom": 2.0, "centre_eV": null, "lower_mark_eV": null, "upper_mark_eV": -3.5}, "Br 4p": {"electrons_per_atom": 5.4, "centre_eV": -1.24, "lower_mark_eV": -3.5, "upper_mark_eV": -0.3}, "Cl 3p": {"electrons_per_atom": 5.5, "centre_eV": -1.86, "lower_mark_eV": -4.2, "upper_mark_eV": -0.6}}, "shares_within_0.3_eV_of_the_valence_band_top_percent": {"Br 4p": 60, "Cl 3p": 39, "the rest": 1}, "shares_within_0.3_eV_of_the_conduction_band_bottom_percent": {"Ge 4s": 37, "Cl 3p": 36, "Br 4p": 18, "the rest": 9}, "shares_of_the_highest_filled_state_percent": {"Br 4p": 61, "Cl 3p": 39}, "shares_of_the_lowest_empty_state_percent": {"Ge 4s": 37, "Cl 3p": 35, "Br 4p": 17, "the rest": 11}}, "ground_state": {"method": "r²SCAN+rVV10", "program": "our DFT code", "energy_above_hull_meV_per_atom": 6, "magnetic_order": "none"}, "notes_on_the_results": {"notes": ["Part of Ge 4p lies far down, among the s bands, which pull its lower mark down to −14.4 eV, and can pull its centre too, which comes out at −7.03 eV, so neither is given as a value.", "The highest energy at which Rb 4p holds most of the states is −8.89 eV, and the next band begins 1.10 eV above that."]}, "run_times": {"this_property": ["Our DFT code, r²SCAN+rVV10 single point with density of states (9 atoms, 5×5×5 k-mesh, 11×11×11 k-mesh for the density of states): 20 s on 16 vCPUs (Intel Xeon)."]}}